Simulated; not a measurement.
{"formula": "ZnSe", "space_group": "R3m", "property": "Bader charges", "method": {"name": "r²SCAN, with Bader's analysis of the density", "program": "our DFT code", "known_error": "In our tests on over 100 crystals, our DFT code's and VASP's mean charges of an element differed by 0.01 e in the median, and by about 0.3 e at most, in perchlorates, where our DFT code's match a calculation with all the electrons."}, "notes": ["A Bader charge is not an oxidation state: in a salt it's usually smaller, and in an alloy it also counts how the atoms share the space.", "Our own script averages the atoms' charges, and gives any maximum of the density on a bond between two like atoms of a non-metal or metalloid to those atoms.", "The remaining notes are on the crystal's structure and ground state.", "The gap in r²SCAN is typically 20 to 30% too narrow, by our tests."], "structure": {"cell": {"a": 4.003, "c": 39.346}, "sites": [["Zn", "3a", 0, 0, 0], ["Zn", "3a", 0, 0, 0.1668], ["Zn", "3a", 0, 0, 0.4166], ["Zn", "3a", 0, 0, 0.5835], ["Se", "3a", 0, 0, 0.0624], ["Se", "3a", 0, 0, 0.2293], ["Se", "3a", 0, 0, 0.4791], ["Se", "3a", 0, 0, 0.6459]], "relaxed_in": "r²SCAN", "starting_structure": "a calculated one from the Alexandria database"}, "values": {"mean_charges_e": {"Zn": 0.84, "Se": -0.84}, "mean_basin_volumes_Å3": {"Zn": 14.6, "Se": 30.9}}, "ground_state": {"method": "r²SCAN", "program": "our DFT code", "energy_above_hull_meV_per_atom": 0, "magnetic_order": "none"}, "run_times": {"this_property": ["Our DFT code, r²SCAN single point with Bader charges (8 atoms, 256 k-points): 22 s on 4 vCPUs (AMD EPYC)."]}}